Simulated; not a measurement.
{"formula": "Na4Mn2O5", "space_group": "Fddd", "property": "altermagnetism and spin splitting", "method": {"name": "r²SCAN+U (U = 1.7 eV on Mn)", "program": "dft", "known_error": "Its classing of a given order agreed with a second analysis for all 137 antiferromagnets in our tests, so it is as sure as the calculated order and structure."}, "notes": ["The remaining notes are on the crystal's structure and ground state.", "In our tests on oxides, the gap in r²SCAN with a U missed measured ones by 0.5 eV on average, and was about as often too wide as too narrow.", "r²SCAN+U can choose the wrong magnetic order, or give one to a crystal that really has none."], "caution": "Some of these results are doubtful; see the notes after them.", "structure": {"origin_choice": 2, "cell": {"a": 5.738, "b": 9.353, "c": 19.584}, "sites": [["Na", "32h", 0.1214, 0.3746, 0.4651], ["Mn", "16f", 0.125, 0.3462, 0.125], ["O", "8a", 0.125, 0.125, 0.125], ["O", "16g", 0.125, 0.125, 0.3096], ["O", "16g", 0.125, 0.125, 0.4414]], "relaxed_in": "r²SCAN+U (U = 1.7 eV on Mn)", "starting_structure": "a measured one from the Crystallography Open Database"}, "values": {"is_altermagnet": false, "largest_spin_moment_within_a_sphere_μB": 3.24, "best_other_order_less_best_altermagnet_meV_per_magnetic_atom": -0.1}, "ground_state": {"method": "r²SCAN+U", "program": "dft", "energy_above_hull_meV_per_atom": 0, "magnetic_order": "antiferromagnetic"}, "notes_on_the_results": {"notes": ["In the calculated order, spins are opposed in all of the Mn–Mn pairs at 2.92 Å and in all at 4.14 Å. The real crystal's pattern can be another.", "It isn't an altermagnet, since an inversion takes one spin's atoms to the other's, which makes the two spins' bands the same at every k-point. Of the orders that were searched, the best altermagnet lies within 0.5 meV per Mn of it, which is too close to rank. That compares the best order of each sort on the structure and k-points of the search's rougher runs, and so leaves out what each gains by relaxing."]}}